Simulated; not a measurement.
{"subject": "Diffusion of Pt along the Σ5 (310)[001] symmetric tilt boundary of Mo (bcc)", "series": ["Solutes and the host's own atoms diffusing along the Σ5 (310)[001] symmetric tilt boundary of Mo (bcc), in which the moving element changes", "Diffusion of Pt along grain boundaries of Mo (bcc), in which the boundary changes", "Diffusion of Pt along the Σ5 (310)[001] symmetric tilt boundary of metals, in which the host changes"], "method": "Plane-wave PAW r²SCAN, at a cutoff of 570 eV, with no spin–orbit coupling, zero-point energy, tunnelling or entropy. The periodic cell has 130 sites and one defect, 9.3 Å from its images. Its size is fixed, as are the atoms at its second boundary, 13.2 Å away. The perfect crystal's cell has 128 sites, and meshes that are about as dense. A learned potential proposed the defect's forms and the hops between them, some of several atoms at once, within about 4.5 Å of the boundary. An optimiser of ours then relaxed on r²SCAN's forces the forms that might be lowest, and the forms and saddles of the lowest routes, aiming at 0.03 eV/Å, on 5 k-points and with a Gaussian smearing of 0.25 eV. Those runs had no spin. It passed by those of the host's hops that the potential, corrected by the case's DFT results, put about 0.3 eV or more under their route's top. Hops in which atoms pass from site to site in a ring round the cell were left out. Each relaxed hop was traced from end to end, in steps that move no atom by more than about 1 Å, so a short one may have no points but its ends and its top. No frequencies were calculated. Each energy is a single point on 26 k-points, with a search for lower electronic states, extrapolated from a smearing of 0.15 eV. There the program solves a few k-points and interpolates to the rest, and the search's trials take a coarser mesh. The other methods are such single points on r²SCAN's deciding structures, on 26 k-points, scaled to their own volume of Mo: PBEsol (330 eV, lengths × 0.9932) and RPBE (330 eV, lengths × 1.008). Lengths, charges and moments are r²SCAN's. A route is a chain of hops that carries Pt on without end, at least partly along the named direction, and its migration barrier is its highest point over that defect's lowest form. A guest and its vacancy or extra atom travel together, within about half the cell's width, so routes on which they part are left out. Each activation energy counts from the lowest state in its own cell, so where the boundary binds the mover it can have a higher one than the crystal and still carry more. An activation energy adds the cost of forming that defect from the lowest state of Pt in the same cell, with the host's atoms taken from or given to the perfect crystal.", "known_errors": "In random cases without a gap, a second search, twice as hard and on another potential, changed the easiest direction's value by 0.03 eV on average (2% of the mean value), and by over 0.1 eV in 4 of 32, and the other direction's by 0.02 eV on average (1% of the mean value), and by over 0.1 eV in 3 of 32. In tests, mostly of metals' grain boundaries, a new search in a cell of about twice the area changed the easiest direction's value by 0.15 eV on average (8% of the mean value), and by over 0.1 eV in 7 of 12, and the other direction's by 0.13 eV on average (6% of the mean value), and by over 0.1 eV in 3 of 11. One ordered boundary or interface at 0 K isn't a real one, which is more disordered and has many routes.", "lab_check": "This sort missed its lab check, of activation energies in metals. Differences between guests in one metal were off by 0.41 eV, or 148% of their measured size. Differences between metals' self-diffusion were off by 0.50 eV, or 54% of their measured size. Most guests' measurements are of the triple product, which includes segregation, and were compared with the route's top over the guest in the perfect crystal. The median of three of our higher-energy boundaries stood for a polycrystal. Each was taken in its easiest direction, though a real polycrystal needs the harder ones too.", "clean_boundary": {"method": "r²SCAN", "crystal": "bcc", "sigma": 5, "disorientation_deg": 36.87, "energy_J_m2": 1.835, "excess_volume_A": 0.24, "work_of_separation_J_m2": 4.91, "roomiest_hole_radius_A": 2.19, "roomiest_hole_radius_in_the_bulk_A": 1.76, "repeat_in_coincidence_cells": 1, "found_by": "A search of 1,734 trials on interatomic potentials, ranked by the learned PET-MAD, varied the grains' slide, the boundary's number of atoms and its repeat, at the crystal's composition. r²SCAN relaxed the lowest candidates, and this is the lowest of those that ended soundly, or the simplest that ties with it."}, "doubts": ["Some of these results are doubtful; see the notes after them."], "in_the_perfect_crystal": [{"defect": "Pt on a site", "searched": {"PET-MAD": {"starts": 5, "forms": 1}, "r²SCAN": {"forms": 1}}, "forms": [{"form": "A", "Pt": {"neighbours_A": {"Mo": [2.78, 2.78, 2.78, 2.78, 2.78, 2.78, 2.79, 2.79, 3.1, 3.1, 3.1, 3.1, 3.1, 3.1]}, "next_atom_beyond_those_A": 4.46, "Voronoi_volume_A3": 16.1, "from_the_nearest_Mo_site_A": 0.0, "Bader_charge_e": -1.36}, "over_the_lowest_form_eV": {"r²SCAN": 0.0}}], "lowest_form_over_the_lowest_state_of_Pt_here_eV": {"r²SCAN": 0.0, "PBEsol": 0.0, "RPBE": 0.0}}, {"defect": "Pt in place of Mo, with one Mo vacancy", "searched": {"PET-MAD": {"starts": 25, "forms": 5, "paths": 10}, "r²SCAN": {"forms": 3, "paths": 3}}, "forms": [{"form": "A", "Pt": {"neighbours_A": {"Mo": [2.73, 2.73, 2.73, 2.8, 2.8, 2.8, 2.85, 3.01, 3.01, 3.01, 3.19, 3.19, 3.19]}, "next_atom_beyond_those_A": 4.34, "Voronoi_volume_A3": 17.5, "from_the_nearest_Mo_site_A": 0.13, "Bader_charge_e": -1.3}, "emptiest_Mo_site_before_it_was_emptied": {"neighbours_A": {"Mo": [2.73, 2.73, 2.73, 2.73, 2.73, 2.73, 2.73, 2.73, 3.15, 3.15, 3.15, 3.15, 3.15, 3.15]}, "next_atom_beyond_those_A": 4.46, "Voronoi_volume_A3": 15.6}, "nearest_atom_to_that_site_now_A": 2.6, "Pt_to_that_A": 2.6, "over_the_lowest_form_eV": {"r²SCAN": 0.0}}, {"form": "B", "Pt": {"neighbours_A": {"Mo": [2.75, 2.75, 2.75, 2.75, 2.8, 2.8, 2.8, 2.8, 3.09, 3.09, 3.1, 3.1, 3.16]}, "next_atom_beyond_those_A": 4.4, "Voronoi_volume_A3": 16.4, "from_the_nearest_Mo_site_A": 0.04, "Bader_charge_e": -1.41}, "emptiest_Mo_site_before_it_was_emptied": {"neighbours_A": {"Mo": [2.73, 2.73, 2.73, 2.73, 2.73, 2.73, 2.73, 2.73, 3.15, 3.15, 3.15, 3.15, 3.15, 3.15]}, "next_atom_beyond_those_A": 4.46, "Voronoi_volume_A3": 15.6}, "nearest_atom_to_that_site_now_A": 2.71, "Pt_to_that_A": 3.11, "over_the_lowest_form_eV": {"r²SCAN": 0.5}}], "lowest_form_over_the_lowest_state_of_Pt_here_eV": {"r²SCAN": 2.43, "PBEsol": 2.38, "RPBE": 2.18}, "main_hops": [{"hop": 1, "between_forms": ["A", "A"], "atoms_that_move_A": [["Pt", 2.48]], "Pt_at_the_top": {"neighbours_A": {"Mo": [2.68, 2.68, 2.68, 2.68, 2.68, 2.68]}, "next_atom_beyond_those_A": 3.35, "Voronoi_volume_A3": 19.3, "Bader_charge_e": -1.11}, "top_over_its_two_ends_eV": {"r²SCAN": [0.9, 0.9]}, "top_over_the_lowest_form_eV": {"r²SCAN": 0.9}}, {"hop": 2, "between_forms": ["A", "B"], "atoms_that_move_A": [["Mo", 2.66]], "Mo_at_the_top": {"neighbours_A": {"Mo": [2.64, 2.64, 2.66, 2.66, 2.72], "Pt": [2.67]}, "next_atom_beyond_those_A": 3.26, "Voronoi_volume_A3": 19.2, "Bader_charge_e": 0.26}, "top_over_its_two_ends_eV": {"r²SCAN": [1.42, 0.91]}, "top_over_the_lowest_form_eV": {"r²SCAN": 1.42}}], "lowest_route_in_any_direction": {"hops_in_a_repeat": 5, "repeat_A": 2.74, "highest_hop": 2, "migration_barrier_eV": {"r²SCAN": 1.42, "PBEsol": 1.29, "RPBE": 1.25}}}, {"defect": "Pt as an interstitial, or on a site beside an interstitial Mo atom", "not_calculated": "The learned potential put this defect's forms, and any routes that it found, over 1 eV above another's."}], "at_the_boundary": [{"defect": "Pt on a site", "searched": {"PET-MAD": {"starts": 21, "forms": 5}, "r²SCAN": {"forms": 2}}, "forms": [{"form": "A", "Pt": {"height_A": 1.24, "neighbours_A": {"Mo": [2.56, 2.68, 2.69, 2.7, 2.77, 2.82, 2.98, 3.02, 3.03, 3.05, 3.15, 3.22]}, "next_atom_beyond_those_A": 3.48, "Voronoi_volume_A3": 16.7, "from_the_nearest_Mo_site_A": 0.14, "Bader_charge_e": -1.33}, "over_the_lowest_form_eV": {"r²SCAN": 0.0}}, {"form": "B", "Pt": {"height_A": 0.0, "neighbours_A": {"Mo": [2.62, 2.62, 2.8, 2.8, 2.93, 2.93, 2.95, 2.95, 3.11, 3.12, 3.29, 3.29, 3.38, 3.38]}, "next_atom_beyond_those_A": 4.01, "Voronoi_volume_A3": 17.6, "from_the_nearest_Mo_site_A": 0.25, "Bader_charge_e": -1.23}, "over_the_lowest_form_eV": {"r²SCAN": 0.01}}], "lowest_form_over_the_lowest_state_of_Pt_here_eV": {"r²SCAN": 0.0, "PBEsol": 0.0, "RPBE": 0.0}}, {"defect": "Pt in place of Mo, with one Mo vacancy", "not_calculated": "The learned potential put this defect's forms, and any routes that it found, over 1 eV above another's."}, {"defect": "Pt as an interstitial, or on a site beside an interstitial Mo atom", "searched": {"PET-MAD": {"starts": 156, "forms": 49, "paths": 899}, "r²SCAN": {"forms": 11, "paths": 7, "further_tops_looked_at": 7}}, "forms": [{"form": "A", "Pt": {"height_A": 0.53, "neighbours_A": {"Mo": [2.49, 2.5, 2.62, 2.65, 2.71, 2.72, 2.78, 2.81, 2.85, 3.03]}, "next_atom_beyond_those_A": 3.8, "Voronoi_volume_A3": 15.1, "from_the_nearest_Mo_site_A": 0.98, "Bader_charge_e": -1.39}, "Mo_atom_farthest_off_a_site": {"height_A": 0.16, "neighbours_A": {"Mo": [2.4, 2.45, 2.53, 2.67, 2.78, 3.01], "Pt": [2.5]}, "next_atom_beyond_those_A": 3.09, "Voronoi_volume_A3": 15.5, "from_the_nearest_Mo_site_A": 1.63}, "Pt_to_that_A": 2.5, "host_atoms_well_off_their_sites": 1, "over_the_lowest_form_eV": {"r²SCAN": 0.0}}, {"form": "B", "Pt": {"height_A": 0.53, "neighbours_A": {"Mo": [2.49, 2.5, 2.62, 2.64, 2.72, 2.72, 2.78, 2.81, 2.85, 3.03]}, "next_atom_beyond_those_A": 3.8, "Voronoi_volume_A3": 15.2, "from_the_nearest_Mo_site_A": 0.99, "Bader_charge_e": -1.39}, "Mo_atom_farthest_off_a_site": {"height_A": 0.15, "neighbours_A": {"Mo": [2.4, 2.45, 2.53, 2.68, 2.78, 3.0], "Pt": [2.5]}, "next_atom_beyond_those_A": 3.09, "Voronoi_volume_A3": 15.5, "from_the_nearest_Mo_site_A": 1.63}, "Pt_to_that_A": 2.5, "host_atoms_well_off_their_sites": 1, "over_the_lowest_form_eV": {"r²SCAN": 0.0}}, {"form": "C", "Pt": {"height_A": 0.0, "neighbours_A": {"Mo": [2.44, 2.45, 2.55, 2.55, 2.61, 2.61, 2.64, 2.64, 2.93]}, "next_atom_beyond_those_A": 3.75, "Voronoi_volume_A3": 13.7, "from_the_nearest_Mo_site_A": 1.93, "Bader_charge_e": -1.5}, "over_the_lowest_form_eV": {"r²SCAN": 0.08}}, {"form": "D", "Pt": {"height_A": 1.23, "neighbours_A": {"Mo": [2.42, 2.46, 2.61, 2.62, 2.63, 2.64, 2.77, 2.92, 2.95]}, "next_atom_beyond_those_A": 3.43, "Voronoi_volume_A3": 14.9, "from_the_nearest_Mo_site_A": 1.06, "Bader_charge_e": -1.4}, "Mo_atom_farthest_off_a_site": {"height_A": 0.43, "neighbours_A": {"Mo": [2.4, 2.55, 2.6, 2.64, 2.66, 2.81, 2.89, 2.99], "Pt": [2.42]}, "next_atom_beyond_those_A": 3.22, "Voronoi_volume_A3": 14.6, "from_the_nearest_Mo_site_A": 1.44}, "Pt_to_that_A": 2.42, "host_atoms_well_off_their_sites": 1, "over_the_lowest_form_eV": {"r²SCAN": 0.19}}, {"form": "E", "Pt": {"height_A": 0.42, "neighbours_A": {"Mo": [2.49, 2.51, 2.56, 2.63, 2.63, 2.74, 2.83, 2.89, 2.9, 3.05]}, "next_atom_beyond_those_A": 3.5, "Voronoi_volume_A3": 15.1, "from_the_nearest_Mo_site_A": 1.41, "Bader_charge_e": -1.43}, "host_atoms_well_off_their_sites": 1, "over_the_lowest_form_eV": {"r²SCAN": 0.21}}, {"form": "F", "Pt": {"height_A": 1.12, "neighbours_A": {"Mo": [2.63, 2.71, 2.76, 2.81, 2.87, 2.89, 2.93, 3.1, 3.13, 3.14, 3.15, 3.19, 3.2]}, "next_atom_beyond_those_A": 3.91, "Voronoi_volume_A3": 17.5, "from_the_nearest_Mo_site_A": 0.18, "Bader_charge_e": -1.28}, "Mo_atom_farthest_off_a_site": {"height_A": 0.03, "neighbours_A": {"Mo": [2.41, 2.45, 2.5, 2.5, 2.77, 2.83, 2.9], "Pt": [2.89]}, "next_atom_beyond_those_A": 3.3, "Voronoi_volume_A3": 15.6, "from_the_nearest_Mo_site_A": 1.61}, "Pt_to_that_A": 2.89, "host_atoms_well_off_their_sites": 3, "over_the_lowest_form_eV": {"r²SCAN": 0.3}}, {"form": "G", "Pt": {"height_A": 1.3, "neighbours_A": {"Mo": [2.56, 2.65, 2.73, 2.76, 2.77, 2.81, 2.87, 2.92, 2.95, 2.98, 3.04, 3.21]}, "next_atom_beyond_those_A": 3.85, "Voronoi_volume_A3": 16.3, "from_the_nearest_Mo_site_A": 0.28, "Bader_charge_e": -1.31}, "Mo_atom_farthest_off_a_site": {"height_A": 0.96, "neighbours_A": {"Mo": [2.46, 2.5, 2.51, 2.51, 2.57, 2.76, 2.92]}, "next_atom_beyond_those_A": 3.2, "Voronoi_volume_A3": 15.7, "from_the_nearest_Mo_site_A": 1.41}, "Pt_to_that_A": 5.23, "host_atoms_well_off_their_sites": 2, "over_the_lowest_form_eV": {"r²SCAN": 0.48}}], "lowest_form_over_the_lowest_state_of_Pt_here_eV": {"r²SCAN": 1.67, "PBEsol": 1.57, "RPBE": 1.53}, "main_hops": [{"hop": 1, "between_forms": ["E", "F"], "atoms_that_move_A": [["Mo", 2.38], ["Pt", 1.29], ["Mo", 0.91]], "Pt_at_the_top": {"height_A": 0.71, "neighbours_A": {"Mo": [2.57, 2.61, 2.68, 2.73, 2.83, 2.85, 2.9, 2.94, 3.0, 3.08]}, "next_atom_beyond_those_A": 3.27, "Voronoi_volume_A3": 16.8, "Bader_charge_e": -1.26}, "top_over_its_two_ends_eV": {"r²SCAN": [0.29, 0.2]}, "top_over_the_lowest_form_eV": {"r²SCAN": 0.5}}, {"hop": 2, "between_forms": ["one that isn't listed", "F"], "atoms_that_move_A": [["Mo", 1.91], ["Mo", 1.46], ["Mo", 1.23], ["Mo", 0.85]], "Mo_at_the_top": {"height_A": 1.0, "neighbours_A": {"Mo": [2.48, 2.5, 2.51, 2.54, 2.57, 2.66], "Pt": [2.72]}, "next_atom_beyond_those_A": 3.13, "Voronoi_volume_A3": 15.3, "Bader_charge_e": -0.04}, "top_over_the_lowest_form_eV": {"r²SCAN": 0.64}}, {"hop": 3, "between_forms": ["G", "D"], "atoms_that_move_A": [["Mo", 1.93], ["Mo", 1.67], ["Mo", 1.2], ["Pt", 0.95]], "Pt_at_the_top": {"height_A": 1.34, "neighbours_A": {"Mo": [2.52, 2.54, 2.61, 2.67, 2.77, 2.79, 2.9, 2.91, 3.02, 3.05, 3.05, 3.18]}, "next_atom_beyond_those_A": 4.07, "Voronoi_volume_A3": 15.5, "Bader_charge_e": -1.36}, "top_over_its_two_ends_eV": {"r²SCAN": [0.24, 0.54]}, "top_over_the_lowest_form_eV": {"r²SCAN": 0.72}}], "lowest_route_along_[001]": {"hops_in_a_repeat": 8, "repeat_A": {"[001]": 1.58, "[1-30]": 4.98}, "highest_hop": 3, "migration_barrier_eV": {"r²SCAN": 0.72, "PBEsol": 0.73, "RPBE": 0.71}}, "lowest_route_along_[1-30]": {"hops_in_a_repeat": 8, "repeat_A": {"[001]": 1.58, "[1-30]": 4.98}, "highest_hop": 3, "migration_barrier_eV": {"r²SCAN": 0.72, "PBEsol": 0.73, "RPBE": 0.71}}}], "result": {"in the perfect crystal": {"carried_in_r²SCAN_by": "Pt in place of Mo, with one Mo vacancy", "activation_energy_eV": {"r²SCAN": 3.85, "PBEsol": 3.67, "RPBE": 3.43}}, "along [001]": {"carried_in_r²SCAN_by": "Pt as an interstitial, or on a site beside an interstitial Mo atom", "activation_energy_eV": {"r²SCAN": 2.39, "PBEsol": 2.3, "RPBE": 2.24}}, "along [1-30]": {"carried_in_r²SCAN_by": "Pt as an interstitial, or on a site beside an interstitial Mo atom", "activation_energy_eV": {"r²SCAN": 2.39, "PBEsol": 2.3, "RPBE": 2.24}}, "segregation_energy_eV_negative_if_bound": {"r²SCAN": -0.91, "PBEsol": -0.89, "RPBE": -0.87}, "easiest_top_over_the_lowest_state_in_the_perfect_crystal_eV": {"r²SCAN": 1.48, "PBEsol": 1.41, "RPBE": 1.38}, "easiest_direction_less_the_perfect_crystal_eV": {"r²SCAN": -1.46, "PBEsol": -1.37, "RPBE": -1.18}, "agreement": "The methods agree on the sign. In r²SCAN, PBEsol and RPBE the activation energy is lower along the boundary. They span 0.28 eV, or 19% of the largest.", "with_the_segregation_energy_counted": {"about": "That difference plus the segregation energy is the change in the activation energy of the flux of Pt, while it's dilute and in equilibrium with the perfect crystal. A strongly bound one soon fills its sites, and then gains less.", "easiest_direction_less_the_perfect_crystal_eV": {"r²SCAN": -2.37, "PBEsol": -2.26, "RPBE": -2.05}, "agreement": "The methods agree on the sign. In r²SCAN, PBEsol and RPBE that flux has a lower activation energy along the boundary. They span 0.32 eV, or 14% of the largest."}, "log10_rates": {"about": "The common logarithm of (kT/h) exp(−E/kT), per second, with that activation energy as E. The prefactor is assumed, and entropies and correlation are left out, so it may be off by a few powers of ten.", "at_100_C": {"easiest direction": {"r²SCAN": -19.4, "PBEsol": -18.2, "RPBE": -17.4, "spread": 2.0}, "perfect crystal": {"r²SCAN": -39.1, "PBEsol": -36.7, "RPBE": -33.4, "spread": 5.7}}, "at_400_C": {"easiest direction": {"r²SCAN": -4.7, "PBEsol": -4.1, "RPBE": -3.6, "spread": 1.1}, "perfect crystal": {"r²SCAN": -15.7, "PBEsol": -14.3, "RPBE": -12.5, "spread": 3.2}}}}, "structures": {"of": "Pt as an interstitial, or on a site beside an interstitial Mo atom, at the boundary, relaxed in r²SCAN", "cell_A": [[7.8769, 4.9818, 0.0], [-7.8769, 4.9818, 0.0], [0.0, 0.0, 26.3914]], "boundary_at_z_A": 13.2, "symbols": "Mo Mo Mo Mo Mo Mo Mo Mo Mo Mo Mo Mo Mo Mo Mo Mo Mo Mo Mo Mo Mo Mo Mo Mo Mo Mo Mo Mo Mo Mo Mo Mo Mo Mo Mo Mo Mo Mo Mo Mo Mo Mo Mo Mo Mo Mo Mo Mo Mo Mo Mo Mo Mo Mo Mo Mo Mo Mo Mo Mo Mo Mo Mo Mo Mo Mo Mo Mo Mo Mo Mo Mo Mo Mo Mo Mo Mo Mo Mo Mo Mo Mo Mo Mo Mo Mo Mo Mo Mo Mo Mo Mo Mo Mo Mo Mo Mo Mo Mo Mo Mo Mo Mo Mo Mo Mo Mo Mo Mo Mo Mo Mo Mo Mo Mo Mo Mo Mo Mo Mo Mo Mo Mo Mo Mo Mo Mo Mo Mo Mo Pt", "lowest_form_A": [[-3.15, 9.43, 0.0], [-3.57, 6.48, 1.19], [-2.73, 6.48, 25.2], [0.0, 9.43, 0.0], [-0.42, 6.48, 1.19], [0.42, 6.48, 25.2], [1.58, 4.44, 0.0], [1.15, 1.5, 1.19], [2.0, 1.5, 25.2], [3.15, 9.43, 0.0], [2.73, 6.48, 1.19], [3.57, 6.48, 25.2], [6.3, 9.43, 0.0], [5.88, 6.48, 1.19], [6.72, 6.48, 25.2], [-1.92, 8.47, 2.1], [-1.95, 5.46, 3.09], [-3.54, 7.47, 4.09], [-1.98, 9.46, 5.07], [-1.99, 6.46, 6.05], [-3.58, 8.46, 7.06], [-3.6, 5.45, 8.02], [-2.03, 7.46, 9.0], [-0.47, 9.44, 10.07], [-3.68, 6.41, 10.85], [-2.1, 8.39, 12.01], [-0.89, 5.74, 13.42], [-1.14, 8.49, 14.42], [-2.59, 6.49, 15.63], [-2.7, 9.51, 16.39], [-1.08, 7.51, 17.41], [-2.7, 5.48, 18.4], [-2.72, 8.49, 19.35], [-1.16, 6.48, 20.34], [-1.17, 9.48, 21.32], [-2.76, 7.49, 22.3], [-4.35, 5.47, 23.3], [-1.23, 8.48, 24.3], [1.23, 8.47, 2.1], [1.2, 5.46, 3.09], [-0.39, 7.47, 4.1], [1.17, 9.45, 5.07], [1.16, 6.46, 6.06], [-0.44, 8.45, 7.07], [-0.44, 5.45, 8.04], [1.12, 7.45, 9.04], [2.63, 9.4, 10.02], [-0.46, 6.37, 10.96], [0.92, 8.18, 12.13], [1.76, 5.53, 13.27], [2.15, 8.49, 14.45], [0.53, 6.54, 15.45], [0.48, 9.52, 16.32], [2.05, 7.49, 17.37], [0.46, 5.49, 18.36], [0.45, 8.5, 19.34], [1.99, 6.48, 20.34], [1.98, 9.48, 21.32], [0.39, 7.49, 22.3], [-1.2, 5.47, 23.3], [1.92, 8.48, 24.29], [2.81, 3.49, 2.1], [2.78, 0.48, 3.09], [1.19, 2.49, 4.09], [2.75, 4.47, 5.07], [2.73, 1.48, 6.05], [1.14, 3.48, 7.06], [1.12, 0.47, 8.04], [2.68, 2.47, 9.0], [4.27, 4.46, 10.05], [0.99, 1.57, 10.87], [2.69, 3.4, 12.02], [4.59, 1.29, 13.35], [3.66, 3.54, 14.45], [2.1, 1.46, 15.28], [2.04, 4.51, 16.36], [3.58, 2.52, 17.39], [2.02, 0.52, 18.32], [2.01, 3.5, 19.33], [3.56, 1.5, 20.34], [3.55, 4.49, 21.32], [1.96, 2.5, 22.3], [0.38, 0.49, 23.3], [3.49, 3.5, 24.3], [4.38, 8.47, 2.1], [4.35, 5.46, 3.09], [2.76, 7.47, 4.09], [4.32, 9.45, 5.06], [4.31, 6.46, 6.07], [2.71, 8.45, 7.06], [2.71, 5.46, 8.06], [4.26, 7.45, 9.05], [5.8, 9.44, 10.05], [2.74, 6.43, 11.04], [4.13, 8.48, 12.07], [4.7, 5.56, 13.17], [5.33, 8.52, 14.36], [3.62, 6.51, 15.36], [3.66, 9.48, 16.34], [5.19, 7.5, 17.35], [3.6, 5.5, 18.34], [3.59, 8.49, 19.33], [5.14, 6.49, 20.33], [5.13, 9.47, 21.34], [3.54, 7.49, 22.3], [1.95, 5.47, 23.3], [5.07, 8.48, 24.3], [7.54, 8.47, 2.1], [7.5, 5.46, 3.09], [5.91, 7.47, 4.09], [7.48, 9.45, 5.07], [7.46, 6.46, 6.06], [5.86, 8.46, 7.06], [5.86, 5.46, 8.06], [7.38, 7.47, 9.01], [9.01, 9.46, 10.04], [5.84, 6.45, 11.04], [7.35, 8.5, 11.99], [7.62, 5.53, 13.13], [8.47, 8.39, 14.37], [6.74, 6.48, 15.33], [6.83, 9.45, 16.36], [8.35, 7.48, 17.34], [6.75, 5.51, 18.33], [6.74, 8.48, 19.33], [8.29, 6.49, 20.33], [8.28, 9.47, 21.32], [6.69, 7.49, 22.3], [5.1, 5.48, 23.3], [8.22, 8.48, 24.3], [2.33, 0.47, 12.66]], "top_of_the_easiest_route_A": [[-3.15, 9.43, 0.0], [-3.57, 6.48, 1.19], [-2.73, 6.48, 25.2], [0.0, 9.43, 0.0], [-0.42, 6.48, 1.19], [0.42, 6.48, 25.2], [1.58, 4.44, 0.0], [1.15, 1.5, 1.19], [2.0, 1.5, 25.2], [3.15, 9.43, 0.0], [2.73, 6.48, 1.19], [3.57, 6.48, 25.2], [6.3, 9.43, 0.0], [5.88, 6.48, 1.19], [6.72, 6.48, 25.2], [-1.88, 8.44, 2.09], [-1.88, 5.41, 3.09], [-3.43, 7.4, 4.09], [-1.84, 9.36, 5.07], [-1.82, 6.35, 6.08], [-3.4, 8.31, 7.04], [-3.34, 5.33, 8.02], [-1.76, 7.28, 9.09], [-0.18, 9.2, 10.02], [-3.34, 6.29, 10.99], [-0.67, 8.0, 12.47], [-1.62, 5.75, 13.3], [-1.47, 8.79, 14.6], [-3.0, 6.7, 15.36], [-2.96, 9.73, 16.43], [-1.36, 7.67, 17.39], [-2.92, 5.67, 18.34], [-2.91, 8.63, 19.35], [-1.33, 6.61, 20.34], [-1.31, 9.57, 21.33], [-2.87, 7.57, 22.31], [-4.42, 5.53, 23.3], [-1.29, 8.52, 24.3], [1.27, 8.44, 2.09], [1.27, 5.41, 3.09], [-0.28, 7.39, 4.1], [1.31, 9.36, 5.07], [1.32, 6.34, 6.07], [-0.24, 8.31, 7.06], [-0.22, 5.3, 8.05], [1.41, 7.26, 9.06], [3.04, 9.32, 9.87], [-0.03, 6.11, 10.98], [2.19, 3.16, 12.29], [1.61, 5.92, 13.33], [1.74, 8.68, 14.45], [0.14, 6.73, 15.36], [0.23, 9.7, 16.39], [1.79, 7.67, 17.37], [0.23, 5.67, 18.35], [0.24, 8.63, 19.34], [1.83, 6.61, 20.34], [1.84, 9.58, 21.32], [0.28, 7.57, 22.31], [-1.27, 5.53, 23.3], [1.86, 8.52, 24.3], [2.85, 3.46, 2.09], [2.84, 0.43, 3.08], [1.29, 2.42, 4.09], [2.88, 4.38, 5.07], [2.9, 1.37, 6.06], [1.32, 3.33, 7.06], [1.35, 0.32, 8.02], [2.9, 2.3, 9.04], [4.47, 4.22, 9.97], [1.35, 1.19, 10.96], [4.75, 3.44, 12.41], [3.22, 0.7, 13.26], [3.32, 3.83, 14.55], [1.79, 1.73, 15.33], [1.76, 4.73, 16.39], [3.36, 2.69, 17.39], [1.82, 0.69, 18.34], [1.82, 3.65, 19.34], [3.4, 1.63, 20.34], [3.42, 4.6, 21.33], [1.86, 2.59, 22.31], [0.3, 0.55, 23.3], [3.44, 3.54, 24.3], [4.42, 8.45, 2.09], [4.42, 5.41, 3.09], [2.87, 7.39, 4.09], [4.46, 9.36, 5.07], [4.47, 6.34, 6.06], [2.91, 8.32, 7.03], [2.92, 5.31, 8.04], [4.51, 7.26, 9.06], [6.09, 9.24, 10.06], [3.01, 6.08, 11.09], [4.42, 8.22, 12.01], [4.95, 5.94, 13.42], [5.0, 8.7, 14.43], [3.33, 6.76, 15.38], [3.34, 9.7, 16.36], [4.95, 7.68, 17.37], [3.38, 5.68, 18.36], [3.4, 8.63, 19.34], [4.98, 6.61, 20.34], [4.99, 9.57, 21.32], [3.43, 7.57, 22.31], [1.88, 5.53, 23.3], [5.01, 8.52, 24.3], [7.58, 8.45, 2.09], [7.57, 5.41, 3.09], [6.02, 7.4, 4.1], [7.61, 9.36, 5.07], [7.62, 6.34, 6.07], [6.06, 8.32, 7.07], [6.07, 5.3, 8.03], [7.62, 7.26, 9.06], [9.2, 9.19, 10.03], [6.1, 6.08, 11.04], [7.29, 8.1, 12.16], [8.09, 5.79, 13.33], [8.14, 8.76, 14.44], [6.55, 6.75, 15.39], [6.5, 9.71, 16.37], [8.1, 7.68, 17.36], [6.54, 5.67, 18.36], [6.55, 8.63, 19.34], [8.13, 6.61, 20.34], [8.14, 9.58, 21.32], [6.58, 7.57, 22.3], [5.03, 5.53, 23.3], [8.16, 8.52, 24.3], [1.76, 8.43, 11.85]]}, "notes_on_the_results": {"doubts": ["For Pt as an interstitial, or on a site beside an interstitial Mo atom, at the boundary: at its highest point in either direction the two sides have sheared by 0.5 Å, which one defect couldn't do to a wide boundary, so that barrier may depend on the cell's width."]}, "run_times": ["search for forms and paths on the learned potential PET-MAD, 21 runs (127 to 131 atoms): 2 to 3,586 s each on 8 vCPUs (AMD EPYC, Intel Xeon).", "search for forms and paths on the learned potential PET-MAD, 2 runs (129 to 131 atoms): 1,302 to 3,905 s each on 16 vCPUs (AMD EPYC).", "force constants on the learned potential PET-MAD, from which DFT's optimiser starts, 7 runs (130 to 131 atoms): 34 to 184 s each on 8 vCPUs (AMD EPYC, Intel Xeon).", "r²SCAN relaxations of forms, paths and saddles in the DFT code, 13 runs (130 to 131 atoms): 13 to 222 s each on one H100.", "r²SCAN single point, with a search for lower electronic states, in the DFT code, 18 runs (127 to 131 atoms): 40 to 66 s each on one H100.", "PBEsol stresses of the perfect crystal, for its lattice, in the DFT code (1 atoms): 5 s on 16 vCPUs (AMD EPYC).", "PBEsol single point, with a search for lower electronic states, in the DFT code, 8 runs (127 to 131 atoms): 20 to 35 s each on one H100.", "RPBE stresses of the perfect crystal, for its lattice, in the DFT code (1 atoms): 4 s on 16 vCPUs (AMD EPYC).", "RPBE single point, with a search for lower electronic states, in the DFT code, 8 runs (127 to 131 atoms): 17 to 24 s each on one H100.", "PBEsol single point, with a search for lower electronic states, in the DFT code, 2 runs (128 to 130 atoms): 200 to 306 s each on 16 vCPUs (AMD EPYC).", "RPBE single point, with a search for lower electronic states, in the DFT code, 2 runs (128 to 130 atoms): 136 to 324 s each on 16 vCPUs (AMD EPYC).", "r²SCAN relaxations of forms, paths and saddles in the DFT code, 7 runs (127 to 128 atoms): 286 to 1,535 s each on 16 vCPUs (AMD EPYC 9755, Intel Xeon 6975P-C, Intel Xeon Platinum 8259CL).", "r²SCAN single point, with a search for lower electronic states, in the DFT code (128 atoms): 310 s on 16 vCPUs (AMD EPYC)."]}